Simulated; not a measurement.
{"formula": "SrAu2SnS4", "space_group": "I222", "property": "effective masses", "method": {"name": "r²SCAN+rVV10 without spin–orbit coupling or phonons, as the bare bands' conductivity masses, averaged over each edge's carriers at 300 K", "program": "The DFT code and BoltzTraP2 26.3.1", "known_error": "In our tests against HSE06 with spin–orbit coupling, r²SCAN's mean masses were 8% off for the electrons of 12 semiconductors and 13% off for the holes of nine, which were mostly too light."}, "notes": ["The layers lie in the ab plane.", "By the lengths of its bonds it only just counts as layered, so the mass within its layers needn't be that of separate sheets.", "A carrier's mass is the harmonic mean over directions.", "The distance to the next band is the least at one k-point, among the states within 0.1 eV of the edge.", "Spin–orbit coupling on its heavy atoms can change the masses markedly.", "Coordinates of k are in the reciprocal axes of the conventional cell."], "caution": "The crystal's structure or ground state is in some doubt; see the notes after the results.", "structure": {"cell": {"a": 6.514, "b": 7.61, "c": 8.038}, "sites": [["Sr", "2a", 0, 0, 0], ["Au", "4h", 0.5, 0.3048, 0], ["Sn", "2d", 0, 0.5, 0], ["S", "8k", 0.212, 0.3086, 0.83]], "relaxed_in": "r²SCAN+rVV10", "starting_structure": "a calculated one, made by putting other elements into a structure from the Materials Project or the Crystallography Open Database and relaxing it with the learned potential PET-OMat"}, "values": {"electron_mass_mₑ": 0.42, "electron_masses_by_direction_mₑ": {"along a": 0.33, "along b": 0.4, "along c": 0.6}, "electron_mass_within_layers_mₑ": 0.36, "electron_density_of_states_mass_mₑ": 0.41, "effective_density_of_conduction_states_at_300_K_per_cm3": 6.6e+18, "conduction_bottom_at": "Γ", "distance_to_the_next_conduction_band_eV": 1.21, "hole_mass_mₑ": 0.6, "hole_masses_by_direction_mₑ": {"along c": 0.37, "along b": 0.58, "along a": 1.8}, "hole_mass_within_layers_mₑ": 0.87, "hole_density_of_states_mass_mₑ": 0.73, "effective_density_of_valence_states_at_300_K_per_cm3": 1.6e+19, "valence_top_at": "zone-boundary point k = (0, 0, 1)", "distance_to_the_next_valence_band_eV": 1.17}, "ground_state": {"method": "r²SCAN+rVV10", "program": "dft", "energy_above_hull_meV_per_atom": 57, "magnetic_order": "none"}, "notes_on_the_results": {"notes": ["The remaining notes are on the crystal's structure and ground state.", "At its size, the gap in r²SCAN+rVV10 is typically 20 to 40% too narrow, by our tests, and can be under half the real one."]}, "run_times": {"this_property": ["r²SCAN+rVV10 single point with band energies (8 atoms, 45 k-points, bands at 51 k-points): 18 s on 4 vCPUs (AMD EPYC).", "r²SCAN+rVV10 single point with band energies, 5 runs (8 atoms, 45 k-points): from 12 s (bands at 192 k-points) to 17 s (bands at 320 k-points) on 16 vCPUs (AMD EPYC), summing to 75 s.", "BoltzTraP2, band interpolation and Boltzmann transport (8 atoms, 2 bands, 519 irreducible k-points): 16 s on 4 vCPUs (AMD EPYC).", "Together these used 22 vCPU-minutes."]}}